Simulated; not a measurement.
{"formula": "K2Cd(N3)4", "space_group": "C2/m", "property": "band gap", "method": {"name": "HSE06, without phonons or spin–orbit coupling, but for the values that name the coupling", "program": "dft"}, "notes": ["HSE06's band edges were sought on its k-mesh, at points where the ground state's bands lie at or near their edges, and where its own levels pointed to a narrower gap. So a place that symmetry doesn't fix is usually taken from those bands, and is only rough.", "Coordinates of k are in the reciprocal axes of the conventional cell.", "The remaining notes are on the crystal's structure and ground state.", "r²SCAN makes azides too stable beside N₂. So an azide can seem stable though the real one would release energy by giving off N₂."], "values": {"band_gap_eV": 4.14, "gap_type": "indirect", "valence_top_at": "near k = (1, 0.32, 0)", "conduction_bottom_at": "near k = (0, 0.49, 0)", "least_direct_gap_eV": 4.18, "least_direct_gap_at": "near k = (0.08, 0.53, 0)", "band_gap_with_spin_orbit_eV": 4.14}, "structure": {"cell": {"a": 14.357, "b": 3.804, "c": 8.775, "beta": 93.16}, "sites": [["K", "4i", 0.346, 0, 0.3263], ["Cd", "2a", 0, 0, 0], ["N", "4i", 0.0022, 0, 0.7345], ["N", "4i", 0.0676, 0, 0.3447], ["N", "4i", 0.1347, 0, 0.4255], ["N", "4i", 0.2541, 0, 0.851], ["N", "4i", 0.3256, 0, 0.9178], ["N", "4i", 0.3987, 0, 0.9894]], "relaxed_in": "r²SCAN", "starting_structure": "a calculated one from the Materials Project"}, "ground_state": {"method": "r²SCAN", "program": "dft", "energy_above_hull_meV_per_atom": 208, "band_gap_eV": 3.31, "magnetic_order": "none"}, "notes_on_the_results": {"notes": ["Spin–orbit coupling doesn't change the gap in r²SCAN on this structure, and so is taken not to change HSE06's."], "on_the_method": {"known_error": "In our tests on crystals other than halides to which it gave 4 to 6 eV, HSE06 missed 14 measured band gaps by 0.4 eV on average, nearly always too narrow, and 28 edges of absorption by as much, either way."}}, "run_times": {"this_property": ["HSE06 single point with band energies (15 atoms, 30 k-points, bands at 7 k-points): 21 s on 16 vCPUs (AMD EPYC).", "r²SCAN+SOC single point with band energies (15 atoms, 40 k-points, with a search for the band edges over many further k-points): 13 s on 16 vCPUs (AMD EPYC).", "Together these used 9.1 vCPU-minutes.", "Of these, the runs added for a study of the band edges with spin–orbit coupling (methods run: r²SCAN+SOC) used 3.5 vCPU-minutes.", "A calculation may also rest on runs that weren't added for it."]}}